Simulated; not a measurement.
{"formula": "Ni3Mn3Te2O16", "space_group": "Cm", "property": "band gap and magnetic moments under pressure", "method": {"name": "r²SCAN+U (U = 2.4 eV on Ni and 1.7 eV on Mn), from cells of slightly less and more volume with the shape and atoms relaxed, at 0 K", "program": "dft", "known_error": "In our tests of r²SCAN on nine mostly stiff crystals without moments, the gap's dE/d ln V was on average 1.0 eV from the measured one and its dE/dP 7 meV per GPa, though a soft crystal's error per GPa can be many times that, and those tests say nothing of a magnet's slopes."}, "notes": ["The slopes leave out spin–orbit coupling, which can change them.", "The remaining notes are on the crystal's structure and ground state.", "In our tests on oxides, the gap in r²SCAN with a U missed measured ones by 0.5 eV on average, and was about as often too wide as too narrow.", "r²SCAN+U can choose the wrong magnetic order, or give one to a crystal that really has none."], "caution": "Some of these results are doubtful; see the notes after them.", "values": {"gap_slope_with_pressure_meV_per_GPa": 3.5, "gap_slope_with_log_volume_eV": -0.45, "least_direct_gap_slope_with_log_volume_eV": -2.45, "log_moment_slope_with_log_volume": 0.61, "hydrostatic_bulk_modulus_GPa": 128}, "structure": {"cell": {"a": 10.116, "b": 5.692, "c": 9.077, "beta": 92.38}, "sites": [["Ni", "2a", 0, 0, 0], ["Ni", "4b", 0.0818, 0.2519, 0.4977], ["Mn", "2a", 0.3341, 0, 0.5019], ["Mn", "4b", 0.2536, 0.2517, 0.9991], ["Te", "2a", 0.502, 0, 0.7743], ["Te", "2a", 0.8384, 0, 0.2762], ["O", "2a", 0.0073, 0, 0.3786], ["O", "2a", 0.1701, 0, 0.5915], ["O", "2a", 0.1795, 0, 0.0947], ["O", "2a", 0.3407, 0, 0.8912], ["O", "2a", 0.4941, 0, 0.4026], ["O", "2a", 0.6434, 0, 0.6274], ["O", "2a", 0.6873, 0, 0.1233], ["O", "2a", 0.8225, 0, 0.8957], ["O", "4b", 0.0868, 0.2533, 0.8805], ["O", "4b", 0.2576, 0.2568, 0.3856], ["O", "4b", 0.4007, 0.27, 0.135], ["O", "4b", 0.4157, 0.2197, 0.6342]], "relaxed_in": "r²SCAN+U (U = 2.4 eV on Ni and 1.7 eV on Mn)", "starting_structure": "a calculated one from the Alexandria database"}, "ground_state": {"method": "r²SCAN+U", "program": "dft", "energy_above_hull_meV_per_atom": 109, "band_gap_eV": 0.14, "band_gap_with_spin_orbit_eV": 0.14, "magnetic_order": "ferrimagnetic", "kind_of_order_is_decided_in_this_method": false}, "notes_on_the_results": {"notes": ["With 1% less and more volume (steps of 0.01 in ln V), and the shape and atoms relaxed, in the same magnetic order, the pressure changes by +1.31 and −1.25 GPa, which is a bulk modulus of 128 GPa. Each 1% of volume changes a by 0.36%, b by 0.31% and c by 0.33%, and the angles too.", "The r²SCAN+U gap changes by +4 meV when squeezed and by −5 meV when stretched, so dE/d ln V is −0.45 eV and dE/dP is 3.5 meV per GPa.", "The least direct gap changes by +24 meV when squeezed and by −25 meV when stretched, so its dE/d ln V is −2.45 eV and its dE/dP is 19.2 meV per GPa.", "The integral of the spin density's size, which is 0.62 μB per atom, changes by −0.60% when squeezed and by +0.62% when stretched, so d ln m/d ln V is 0.61. The net moment doesn't change.", "A slope of under 1 eV in the volume is within the method's error, so even its sign is unsure.", "The remaining notes are on the crystal's structure and ground state.", "The magnetic order is undecided, since the lowest states are too close to rank with confidence."]}, "run_times": {"this_property": ["r²SCAN+U relaxation in a fixed cell, 7 runs (24 atoms, 160 k-points, spin-polarised): from 40 s (2 steps) to 2.4 min (3 steps) on 16 vCPUs, summing to 11 min.", "r²SCAN+U single point with band energies, 3 runs (24 atoms, 160 k-points, bands at 145 k-points, spin-polarised): 52 s to 2.5 min each on 16 vCPUs, summing to 5.6 min.", "Together these used 4.4 vCPU-hours."]}}